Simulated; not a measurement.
{"formula": "Sr2Au7Ga", "space_group": "P-4m2", "property": "Bader charges", "method": {"name": "r²SCAN, with Bader's analysis of the density", "program": "our DFT code", "known_error": "In our tests on over 100 crystals, our DFT code's and VASP's mean charges of an element differed by 0.01 e in the median, and by about 0.3 e at most, in perchlorates, where our DFT code's match a calculation with all the electrons."}, "notes": ["Sites are numbered by element in the order of the structure's list, and are given only where an element's atoms differ by 0.05 e or more.", "A Bader charge is not an oxidation state: in a salt it's usually smaller, and in an alloy it also counts how the atoms share the space.", "Our own script averages the atoms' charges, and gives any maximum of the density on a bond between two like atoms of a non-metal or metalloid to those atoms.", "Electrons between the atoms, as in an electride, count as an atom's unless the density has a maximum there.", "The values leave out spin–orbit coupling."], "structure": {"cell": {"a": 4.226, "c": 12.554}, "sites": [["Sr", "2g", 0, 0.5, 0.2464], ["Au", "1a", 0, 0, 0], ["Au", "1b", 0.5, 0.5, 0], ["Au", "1c", 0.5, 0.5, 0.5], ["Au", "2g", 0, 0.5, 0.639], ["Au", "2g", 0, 0.5, 0.8526], ["Ga", "1d", 0, 0, 0.5]], "relaxed_in": "r²SCAN", "starting_structure": "a calculated one from the Alexandria database"}, "values": {"mean_charges_e": {"Sr": 1.49, "Au": -0.5, "Ga": 0.51}, "charges_of_unlike_sites_e": {"Au1": -0.24, "Au2": -0.23, "Au3": -0.43, "Au4": -0.73, "Au5": -0.56}, "mean_basin_volumes_Å3": {"Sr": 18.7, "Au": 24.3, "Ga": 16.9}}, "ground_state": {"method": "r²SCAN", "program": "our DFT code", "energy_above_hull_meV_per_atom": 73, "magnetic_order": "none"}, "run_times": {"this_property": ["Our DFT code, r²SCAN single point with Bader charges (10 atoms, 392 k-points): 50 s on 4 vCPUs (Intel Xeon)."]}}